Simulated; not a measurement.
{"formula": "Ba2PdZnAl6", "space_group": "R-3m", "property": "Bader charges", "method": {"name": "r²SCAN, with Bader's analysis of the density", "program": "our DFT code", "known_error": "In our tests on over 100 crystals, our DFT code's and VASP's mean charges of an element differed by 0.01 e in the median, and by about 0.3 e at most, in perchlorates, where our DFT code's match a calculation with all the electrons."}, "notes": ["A Bader charge is not an oxidation state: in a salt it's usually smaller, and in an alloy it also counts how the atoms share the space.", "Our own script averages the atoms' charges, and gives any maximum of the density on a bond between two like atoms of a non-metal or metalloid to those atoms.", "Electrons between the atoms, as in an electride, count as an atom's unless the density has a maximum there."], "values": {"mean_charges_e": {"Ba": 1.18, "Pd": -3.59, "Zn": -0.89, "Al": 0.36}, "mean_basin_volumes_Å3": {"Ba": 29.3, "Pd": 38.1, "Zn": 25.4, "Al": 18.8}}, "structure": {"cell": {"a": 6.639, "c": 18.46}, "sites": [["Ba", "6c", 0, 0, 0.2019], ["Pd", "3a", 0, 0, 0], ["Zn", "3b", 0, 0, 0.5], ["Al", "18h", 0.131, 0.869, 0.6213]], "relaxed_in": "r²SCAN", "starting_structure": "a calculated one from the Alexandria database"}, "ground_state": {"method": "r²SCAN", "program": "our DFT code", "energy_above_hull_meV_per_atom": 52, "magnetic_order": "none"}, "run_times": {"this_property": ["Our DFT code, r²SCAN single point with Bader charges (10 atoms, 432 k-points): 23 s on 4 vCPUs (AMD EPYC)."]}}